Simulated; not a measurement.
{"formula": "Ba2Mg(OH)6", "space_group": "P2_1/c", "property": "band gap", "method": {"name": "HSE06, without phonons or spin–orbit coupling, but for the values that name the coupling", "program": "dft"}, "values": {"band_gap_eV": 6.48, "gap_type": "direct", "valence_top_at": "Γ", "conduction_bottom_at": "Γ", "least_direct_gap_eV": 6.48, "band_gap_with_spin_orbit_eV": 6.47}, "structure": {"cell": {"a": 6.299, "b": 6.078, "c": 10.128, "beta": 126.24}, "sites": [["Ba", "4e", 0.2685, 0.0421, 0.7579], ["Mg", "2a", 0, 0, 0], ["O", "4e", 0.1766, -0.002, 0.2553], ["O", "4e", 0.2383, 0.739, 0.0376], ["O", "4e", 0.3086, 0.217, 0.0435], ["H", "4e", 0.2624, 0.167, 0.4654], ["H", "4e", 0.2598, 0.6764, 0.9587], ["H", "4e", 0.3554, 0.556, 0.8201]], "relaxed_in": "r²SCAN", "starting_structure": "a guess, made by putting other elements into another crystal's structure, and relaxing or resizing it with learned potentials"}, "ground_state": {"method": "r²SCAN", "program": "dft", "energy_above_hull_meV_per_atom": 0, "band_gap_eV": 5.43, "magnetic_order": "none"}, "notes_on_the_results": {"notes": ["The gap with spin–orbit coupling is HSE06's, less the 0.01 eV that the coupling takes from the gap in r²SCAN on this structure."], "on_the_method": {"known_error": "In our tests on 19 crystals other than halides to which it gave over 6 eV, HSE06 missed the measured gap, mostly an edge of absorption, by 0.65 eV on average, and was usually too narrow."}}, "run_times": {"this_property": ["HSE06 single point with band energies, 2 runs (30 atoms, 3×3×3 k-mesh): 21 s (bands at 1 k-point) and 22 s (bands at 7 k-points) on 16 vCPUs (Intel Xeon).", "r²SCAN+SOC single point with band energies (30 atoms, 36 k-points, with a search for the band edges over many further k-points): 40 s on 16 vCPUs (Intel Xeon).", "Together these used 22 vCPU-minutes.", "Of these, the runs added for a study of the band edges with spin–orbit coupling (methods run: r²SCAN+SOC) used 11 vCPU-minutes.", "A calculation may also rest on runs that weren't added for it."]}}